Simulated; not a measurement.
{"formula": "NbIrGa", "space_group": "P-62m", "property": "electric field gradients and quadrupole couplings", "method": {"name": "r²SCAN", "program": "dft", "known_error": "These runs use's own PAW data, which differ from the ground state's."}, "notes": ["The gradients are for atoms at rest. Vzz is the tensor's principal value of largest size. A coupling is the size of eQVzz/h, for the isotope's tabulated quadrupole moment Q (Stone, IAEA, INDC(NDS)-0833, 2021). A site's number counts its element's sites in the structure's order.", "Spin–orbit coupling is left out, which can move the gradients at and beside Ir. In our tests it moved some heavy elements' by next to nothing, and Bi's in Bi₂Se₃ by over half."], "caution": "Some of these results are doubtful; see the notes after them.", "structure": {"cell": {"a": 7.431, "c": 2.911}, "sites": [["Nb", "3f", 0.3669, 0, 0], ["Ir", "1a", 0, 0, 0], ["Ir", "2d", "1/3", "2/3", 0.5], ["Ga", "3g", 0.7051, 0, 0.5]], "relaxed_in": "r²SCAN", "starting_structure": "a calculated one from the Open Quantum Materials Database"}, "values": {"sites": {"Nb": {"Vzz_1e21_V_per_m2": 6.92, "asymmetry": 0.55, "isotope": "93Nb", "quadrupole_coupling_size_MHz": 53.5, "highest_NQR_line_MHz": 8.7}, "Ir1": {"Vzz_1e21_V_per_m2": 17.1, "asymmetry": 0.0, "Vzz_axis": "along c (towards a neighbouring Ir)", "isotope": "191Ir", "quadrupole_coupling_size_MHz": 337, "highest_NQR_line_MHz": 169}, "Ir2": {"Vzz_1e21_V_per_m2": 12.7, "asymmetry": 0.0, "Vzz_axis": "along c (towards a neighbouring Ir)", "isotope": "191Ir", "quadrupole_coupling_size_MHz": 252, "highest_NQR_line_MHz": 126}, "Ga": {"Vzz_1e21_V_per_m2": 6.74, "asymmetry": 0.26, "isotope": "69Ga", "quadrupole_coupling_size_MHz": 27.9, "highest_NQR_line_MHz": 14.1}}}, "ground_state": {"method": "r²SCAN", "program": "dft", "energy_above_hull_meV_per_atom": 0, "magnetic_order": "none"}, "notes_on_the_results": {"notes": ["By Löwdin's projections in the DFT code, Ir1's d orbitals hold 7.97 electrons, and dxy + dx²−y² − (dxz + dyz)/2 − dz² is −0.04, with z along the axis of Vzz; Ir2's d orbitals hold 7.90 electrons, and dxy + dx²−y² − (dxz + dyz)/2 − dz² is +0.06, with z along the axis of Vzz. These counts move charge from anions to cations, so they compare only between sites with like neighbours, and to about 0.03 electron. A positive imbalance makes Vzz more positive, but uneven p orbitals, which aren't counted, often outweigh it.", "The gradient at Ir1 and Ir2 is less sure than the known error says.", "At Nb and Ga, a coarser mesh of k-points may change the gradient by up to a quarter, or by 0.04 × 10²¹ V/m² where it is small."]}, "run_times": {"this_property": ["r²SCAN single point with electric field gradients (9 atoms, 3,388 k-points): 2.6 min on 4 vCPUs (Intel Xeon).", "r²SCAN single point with electric field gradients on a coarser k-mesh as a check (9 atoms, 1,782 k-points): 49 s on 4 vCPUs (Intel Xeon).", "r²SCAN single point (9 atoms, 833 k-points): 29 s on 4 vCPUs (AMD EPYC).", "Together these used 16 vCPU-minutes."]}}